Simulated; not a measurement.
{"formula": "MnPuO4", "space_group": "Cmmm", "property": "band gap", "method": {"name": "HSE06, without phonons or spin–orbit coupling", "program": "dft", "known_error": "We have no test on such magnets, and in our tests on four magnetic dioxides of actinides HSE06 missed the measured gap by 0.3 eV on average."}, "notes": ["The least direct gap is taken within one spin.", "HSE06's band edges were sought on its k-mesh, at points where the ground state's bands lie at or near their edges, and where its own levels pointed to a narrower gap. So a place that symmetry doesn't fix is usually taken from those bands, and is only rough.", "HSE06 can hold up moments and open a false gap in a compound that is really a metal, as many with one d electron or a mixed valence are.", "HSE06 with spin–orbit coupling isn't set up here for magnets.", "Spin–orbit coupling, which is left out, splits a partly filled f shell, and may change this gap markedly.", "Coordinates of k are in the reciprocal axes of the conventional cell.", "The remaining notes are on the crystal's structure and ground state.", "A partly filled 5f shell has several states in r²SCAN, and a calculation can end in one that is up to 0.1 eV per atom above the lowest, with another gap and another ranking of the magnetic orders.", "r²SCAN puts the filled 5f levels of plutonium too high and the empty ones too low, which can close a gap, and then makes its magnetic order unreliable.", "r²SCAN+U can choose the wrong magnetic order, or give one to a crystal that really has none."], "caution": "The crystal's structure or ground state is in some doubt; see the notes after the results.", "values": {"gap_type": "indirect", "valence_top_at": "zone-boundary point k = (0.5, 0.5, 0)", "conduction_bottom_at": "near k = (0.53, 0, 0)", "least_direct_gap_eV": 0.88, "least_direct_gap_at": "near k = (0.53, 0, 0)", "band_gap_with_spin_orbit_eV": null, "sizes_of_the_largest_moments_within_atomic_spheres_μB": {"Mn": 3.36, "Pu": 2.79, "O": 0.13}}, "structure": {"cell": {"a": 6.559, "b": 6.474, "c": 3.487}, "sites": [["Mn", "2a", 0, 0, 0], ["Pu", "2c", 0.5, 0, 0.5], ["O", "4h", 0.1973, 0, 0.5], ["O", "4i", 0, 0.2941, 0]], "relaxed_in": "r²SCAN+U (U = 1.7 eV on Mn)", "starting_structure": "a calculated one from the Alexandria database"}, "ground_state": {"method": "r²SCAN+U", "program": "dft", "energy_above_hull_meV_per_atom": 152, "band_gap_eV": 0.0, "band_gap_with_spin_orbit_eV": 0.0, "magnetic_order": "ferromagnetic", "kind_of_order_is_decided_in_this_method": false}, "notes_on_the_results": {"notes": ["Both edges belong to the majority spin.", "The structure was relaxed as a metal's, since r²SCAN+U leaves it no gap.", "The remaining notes are on the crystal's structure and ground state.", "The search of magnetic orders also led to another form, with space group P2/m and 12.29 Å³ per atom, which is 10 meV per atom lower, and which the energy above the hull doesn't count.", "The ground state's moments on plutonium are the spins alone, without the orbital moments that spin–orbit coupling brings. The real moments on plutonium, and their order, may be quite different, or they may vanish.", "The magnetic order is undecided, since the lowest states are too close to rank with confidence.", "The crystal comes out as a metal with its U, which suits insulators: a U favours moments, and an order of charges or orbitals that would open a gap can be missed.", "Spin–orbit coupling takes the ground state's density of states at the Fermi level from 0.39 to 0.31 per eV per atom."]}, "run_times": {"this_property": ["HSE06 single point with band energies, 4 runs (6 atoms, 216 k-points, spin-polarised): from 3.2 min (bands at 6 k-points) to 6.1 min (bands at 13 k-points) on 16 vCPUs (Intel Xeon), summing to 18 min.", "PBEsol+U single point, 2 runs (6 atoms, 54 k-points, spin-polarised): 7 to 8 s each on 4 vCPUs (Intel Xeon).", "PBEsol+U search for the lowest filling of the orbitals (6 atoms, 54 k-points, spin-polarised, light settings): 39 s on 4 vCPUs (Intel Xeon).", "Together these used 4.9 vCPU-hours."]}}